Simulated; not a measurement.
{"material": "GdSi₂ on CdSe(0001)", "family": "metallic compounds on III–V and II–VI semiconductors", "design": {"semiconductor": "CdSe", "face": "(0001)", "contact": "GdSi2"}, "name": "GdSi₂ on CdSe(0001)", "semiconductor": "CdSe", "semiconductor_face": "(0001)", "contact": "GdSi2", "contact_structure": "ThSi₂ type", "contact_space_group": "I4_1/amd", "spin": "none, so any magnetic order is left out", "terminating_element": null, "segregated_element": null, "method": "Periodic cells of alternating semiconductor and contact, each with two interfaces and its own orientation of the contact, which takes the strain. The learned potential PET-MAD chose each cell's endings and arrangement. Our DFT code then relaxed all but the semiconductor's middle in r²SCAN (PAW, 480 eV). A barrier joins r²SCAN's Fermi level to the bulk's HSE06 band edges through the electrostatic potential in that middle, with spin–orbit coupling in the valence edge. It is the named face's, and the interface energy is the mean of that face's and the opposite one's. The interface energy is against the bulk semiconductor and the strained contact, whose strain energy is the learned potential's, at the chemical potentials given, which are in the middle of any range that is left free, and against the pure element for any added atoms. That with no reservoir has each cell at the potentials that favour it least, of those that the two crystals allow. A relaxation has settled once its forces are under 0.12 eV/Å and the next step promises under 0.03 eV, or once they are under 0.35 eV/Å and two steps have gained under 0.03 eV.", "check_against_measurements": {"summary": "This method failed its comparison with measurements on such contacts. Against 47 published barriers of cleanly laid contacts on III–V crystals, nearly all pure metals and two on an antimony-covered face, it was 0.30 eV off (root mean square), and 0.19 eV too low on average. The difference between two contacts on one crystal was 0.22 eV off, which is worse than the 0.17 eV of predicting none, though the difference between two semiconductors under one metal did beat that. These compounds, the ordered alloys and interface energies are unchecked. So these values are this method's, and aren't known to be a real contact's.", "properties": {}}, "known_limit": "Where our DFT code holds a lanthanide's 4f shell in the core, it uses pslibrary's PAW files with an added f projector. That projector was set by agreement with VASP, so a repeat in VASP isn't wholly independent.", "notes": ["on this polar face the barrier is rough, as the potential's slope in the semiconductor's middle is followed in a straight line to the face", "the 4f electrons of Gd are held in the core, as for a trivalent atom", "every interface is clean and at 0 K; the search lets the outer 3 to 4 Å of each crystal mix, which for a reactive metal can take up most or all of the contact, as that may be only 11 Å thick", "the search is short and can miss the lowest arrangement, and the barriers have no image lowering or band bending", "the k-mesh is shifted to leave out the zone's centre, so states at a band's very edge aren't sampled; a negative barrier means that the Fermi level lies in the band, and its size is rough", "VASP supplied the band edges' small steps from the k-mesh to the true extrema, and the spin–orbit shift", "the learned potential was given Y in place of Gd", "the search could add or remove outer atoms, so the element that meets the contact needn't be the one that usually ends this face", "the comparison with measurements above has no II–VI crystal; in a separate one, electron barriers on ZnS, ZnTe and CdTe were nearly 0.4 eV too low"], "caution": "Some of these results are doubtful; see the notes after them.", "electron_barrier_eV": -0.29, "hole_barrier_eV": 1.7, "hse06_band_gap_eV": 1.41, "interface_energy_J_per_m2": -1.1, "interface_energy_with_no_reservoir_J_per_m2": -0.03, "values_are": "means over the cells", "cells_without_a_result": 0, "barrier_standard_error_eV": 0.14, "barrier_standard_error_is": "from the 0.14 eV by which such a contact's cells usually scatter", "chemical_potentials_against_the_elements_eV": {"Cd": -0.76, "Se": -0.76, "Gd": -0.92, "Si": -0.46}, "cells": [{"contact_face": "(101)", "contact_strains_percent": [-0.4, -3.8], "area_angstrom2": 114.5, "formula": "Cd49Gd34Se57Si48", "electron_barrier_eV": -0.29, "hole_barrier_eV": 1.7, "interface_energy_J_per_m2": -1.1, "rough_electron_barrier_at_the_opposite_face_eV": -0.35, "depth_of_the_deepest_atom_whose_bonding_differs_from_the_bulks_angstrom": 4.3, "k_mesh": [4, 2, 1], "largest_force_eV_per_angstrom": 0.104, "relaxation_settled": true, "thickest_mixed_layer_angstrom": 1.4, "contact_atoms": 82, "contact_atoms_over_3.6_angstrom_from_the_semiconductors": 58, "structure_from_the_learned_potential": {"lattice_angstrom": [[0.0, 7.528, 0.0], [-15.211, -3.764, 0.0], [-3.827, 1.215, 40.764]], "species": ["Si", "Si", "Si", "Si", "Si", "Si", "Si", "Si", "Si", "Si", "Si", "Si", "Gd", "Gd", "Gd", "Gd", "Gd", "Gd", "Gd", "Gd", "Se", "Se", "Se", "Cd", "Se", "Se", "Se", "Se", "Gd", "Cd", "Cd", "Cd", "Cd", "Cd", "Cd", "Se", "Se", "Se", "Se", "Se", "Se", "Se", "Cd", "Cd", "Cd", "Cd", "Cd", "Cd", "Cd", "Se", "Se", "Se", "Se", "Se", "Se", "Se", "Cd", "Cd", "Cd", "Cd", "Cd", "Cd", "Cd", "Se", "Se", "Se", "Se", "Se", "Se", "Se", "Cd", "Cd", "Cd", "Cd", "Cd", "Cd", "Cd", "Se", "Se", "Se", "Se", "Se", "Se", "Se", "Cd", "Cd", "Cd", "Cd", "Cd", "Cd", "Cd", "Se", "Se", "Se", "Se", "Se", "Se", "Se", "Cd", "Cd", "Cd", "Cd", "Cd", "Cd", "Cd", "Se", "Se", "Se", "Se", "Se", "Se", "Se", "Cd", "Cd", "Cd", "Cd", "Cd", "Cd", "Cd", "Gd", "Se", "Se", "Se", "Se", "Se", "Se", "Se", "Se", "Gd", "Gd", "Gd", "Gd", "Gd", "Gd", "Gd", "Gd", "Si", "Si", "Si", "Si", "Si", "Si", "Si", "Si", "Si", "Si", "Si", "Si", "Si", "Si", "Si", "Si", "Gd", "Gd", "Gd", "Gd", "Gd", "Gd", "Gd", "Gd", "Si", "Si", "Si", "Si", "Si", "Si", "Si", "Si", "Si", "Si", "Si", "Si", "Si", "Si", "Si", "Si", "Gd", "Gd", "Gd", "Gd", "Gd", "Gd", "Gd", "Gd", "Si", "Si", "Si", "Si"], "cartesian_positions_angstrom": [[-4.779, 6.239, -17.455], [-8.632, 5.29, -17.401], [-0.992, 7.13, -17.386], [-12.329, 4.291, -17.303], [-6.994, -0.619, -16.987], [-3.176, 0.336, -16.961], [-14.571, -2.572, -16.883], [-10.814, -1.453, -16.859], [-7.539, 1.555, -16.233], [0.014, 3.363, -16.196], [-3.783, 2.521, -16.24], [-11.414, 0.727, -15.729], [-6.228, 4.214, -15.872], [-2.475, 5.1, -15.785], [-9.927, 3.233, -15.72], [-13.979, 2.208, -15.665], [-5.208, 0.333, -14.88], [-12.827, -1.608, -14.689], [-8.959, -0.642, -14.722], [-1.457, 1.228, -14.745], [-8.084, 4.314, -13.688], [-0.939, 6.119, -13.618], [-4.512, 5.218, -13.582], [-11.878, 2.371, -13.422], [-3.587, 1.691, -12.794], [-7.094, 0.574, -12.717], [-14.871, -1.613, -12.662], [-10.901, -1.253, -12.6], [-6.005, 3.131, -12.249], [-1.751, 3.896, -12.156], [-14.157, 3.294, -11.863], [-10.278, 3.834, -11.69], [-13.184, 0.463, -11.822], [-9.721, 1.069, -11.709], [-4.716, -0.48, -11.606], [-6.493, 3.761, -9.549], [-2.171, 3.743, -9.516], [-15.168, 3.721, -9.397], [-8.752, 0.08, -9.356], [-13.086, 0.028, -9.226], [-10.809, 3.866, -9.107], [-4.349, -0.106, -9.11], [-15.243, -1.309, -8.425], [-10.872, -1.126, -8.366], [-13.022, 2.544, -8.365], [-6.645, -1.27, -8.39], [-8.646, 2.52, -8.36], [-2.046, 6.168, -8.396], [-4.34, 2.524, -8.422], [-15.211, -1.255, -5.757], [-10.865, -1.255, -5.757], [-13.038, 2.509, -5.757], [-6.519, -1.255, -5.757], [-8.692, 2.509, -5.757], [-2.173, 6.273, -5.757], [-4.346, 2.509, -5.757], [-13.038, 0.0, -4.877], [-8.692, 0.0, -4.877], [-10.865, 3.764, -4.877], [-4.346, 0.0, -4.877], [-6.519, 3.764, -4.877], [0.0, 0.0, -4.877], [-2.173, 3.764, -4.877], [-13.038, 0.0, -2.212], [-8.692, 0.0, -2.212], [-10.865, 3.764, -2.212], [-4.346, 0.0, -2.212], [-6.519, 3.764, -2.212], [0.0, 0.0, -2.212], [-2.173, 3.764, -2.212], [-15.211, -1.255, -1.332], [-10.865, -1.255, -1.332], [-13.038, 2.509, -1.332], [-6.519, -1.255, -1.332], [-8.692, 2.509, -1.332], [-2.173, 6.273, -1.332], [-4.346, 2.509, -1.332], [-15.211, -1.255, 1.332], [-10.865, -1.255, 1.332], [-13.038, 2.509, 1.332], [-6.519, -1.255, 1.332], [-8.692, 2.509, 1.332], [-2.173, 6.273, 1.332], [-4.346, 2.509, 1.332], [-13.038, 0.0, 2.212], [-8.692, 0.0, 2.212], [-10.865, 3.764, 2.212], [-4.346, 0.0, 2.212], [-6.519, 3.764, 2.212], [0.0, 0.0, 2.212], [-2.173, 3.764, 2.212], [-13.038, 0.0, 4.877], [-8.692, 0.0, 4.877], [-10.865, 3.764, 4.877], [-4.346, 0.0, 4.877], [-6.519, 3.764, 4.877], [0.0, 0.0, 4.877], [-2.173, 3.764, 4.877], [-15.211, -1.255, 5.757], [-10.865, -1.255, 5.757], [-13.038, 2.509, 5.757], [-6.519, -1.255, 5.757], [-8.692, 2.509, 5.757], [-2.173, 6.273, 5.757], [-4.346, 2.509, 5.757], [-15.321, -1.174, 8.426], [-10.936, -1.431, 8.588], [-13.126, 2.668, 8.377], [-6.478, -1.219, 8.422], [-8.491, 2.383, 8.435], [-2.237, 6.449, 8.434], [-4.28, 2.554, 8.462], [-13.152, 0.138, 8.938], [-10.751, 3.33, 9.191], [-6.398, 3.849, 9.312], [-2.219, 3.977, 9.323], [-8.65, -0.114, 9.349], [-0.187, 0.154, 9.557], [-4.385, 0.115, 9.552], [-11.457, -1.742, 11.444], [-1.929, 1.048, 11.728], [-12.998, 0.577, 11.624], [-13.738, -3.257, 11.711], [-9.005, -0.368, 11.988], [-1.892, 4.694, 11.92], [-5.972, 4.064, 11.965], [-9.881, 3.382, 11.987], [-5.306, 0.307, 12.101], [-15.114, -0.93, 12.759], [-3.682, 2.748, 13.017], [-7.363, 1.94, 13.189], [-10.925, 1.152, 13.479], [-2.353, 6.712, 13.918], [-6.146, 5.821, 14.188], [-13.697, 3.705, 14.462], [-9.844, 4.782, 14.505], [-12.36, -1.229, 14.592], [-0.938, 1.438, 15.023], [-4.692, 0.666, 14.968], [-8.535, -0.19, 15.019], [-12.988, 0.892, 15.559], [-1.582, 3.617, 15.426], [-5.332, 2.807, 15.557], [-3.734, 4.514, 15.654], [-9.141, 1.982, 15.665], [-15.253, 1.564, 15.687], [-7.491, 3.613, 15.883], [-11.393, 2.635, 16.006], [-8.07, -1.774, 16.661], [-11.972, -2.649, 16.528], [-0.541, -0.114, 16.672], [-4.278, -0.927, 16.604], [-10.635, -0.076, 17.272], [-14.466, -1.092, 17.27], [-2.97, 1.688, 17.29], [-6.759, 0.823, 17.276], [-5.738, 4.502, 18.19], [-9.608, 3.653, 18.226], [-13.404, 2.631, 18.226], [-1.989, 5.371, 18.18], [-8.264, -1.251, 18.912], [-12.115, -2.208, 18.839], [-0.668, 0.514, 18.917], [-4.427, -0.4, 18.892], [-8.882, 0.929, 19.489], [-12.704, -0.057, 19.536], [-1.244, 2.707, 19.53], [-5.031, 1.789, 19.512], [-7.227, 2.499, 19.852], [-11.086, 1.564, 19.882], [-14.897, 0.62, 19.896], [-3.43, 3.409, 19.903], [-7.816, 4.658, 20.506], [-11.668, 3.734, 20.509], [-0.274, 6.523, 20.649], [-4.02, 5.574, 20.563], [-10.358, -1.137, 21.141], [-14.154, -2.138, 21.191], [-2.712, 0.704, 21.229], [-6.516, -0.202, 21.153], [-5.516, 3.505, 22.133], [-9.327, 2.604, 22.101], [-13.138, 1.664, 22.142], [-1.729, 4.416, 22.184], [-7.993, 5.231, 22.754], [-11.798, 4.294, 22.789], [-0.395, 7.005, 23.005], [-4.209, 6.123, 22.836]]}, "structure_relaxed_in_r2scan": {"lattice_angstrom": [[0.0, 7.528, 0.0], [-15.211, -3.764, 0.0], [-3.813, 1.185, 40.896]], "species": ["Si", "Si", "Si", "Si", "Si", "Si", "Si", "Si", "Si", "Si", "Si", "Si", "Gd", "Gd", "Gd", "Gd", "Gd", "Gd", "Gd", "Gd", "Se", "Se", "Se", "Cd", "Se", "Se", "Se", "Se", "Gd", "Cd", "Cd", "Cd", "Cd", "Cd", "Cd", "Se", "Se", "Se", "Se", "Se", "Se", "Se", "Cd", "Cd", "Cd", "Cd", "Cd", "Cd", "Cd", "Se", "Se", "Se", "Se", "Se", "Se", "Se", "Cd", "Cd", "Cd", "Cd", "Cd", "Cd", "Cd", "Se", "Se", "Se", "Se", "Se", "Se", "Se", "Cd", "Cd", "Cd", "Cd", "Cd", "Cd", "Cd", "Se", "Se", "Se", "Se", "Se", "Se", "Se", "Cd", "Cd", "Cd", "Cd", "Cd", "Cd", "Cd", "Se", "Se", "Se", "Se", "Se", "Se", "Se", "Cd", "Cd", "Cd", "Cd", "Cd", "Cd", "Cd", "Se", "Se", "Se", "Se", "Se", "Se", "Se", "Cd", "Cd", "Cd", "Cd", "Cd", "Cd", "Cd", "Gd", "Se", "Se", "Se", "Se", "Se", "Se", "Se", "Se", "Gd", "Gd", "Gd", "Gd", "Gd", "Gd", "Gd", "Gd", "Si", "Si", "Si", "Si", "Si", "Si", "Si", "Si", "Si", "Si", "Si", "Si", "Si", "Si", "Si", "Si", "Gd", "Gd", "Gd", "Gd", "Gd", "Gd", "Gd", "Gd", "Si", "Si", "Si", "Si", "Si", "Si", "Si", "Si", "Si", "Si", "Si", "Si", "Si", "Si", "Si", "Si", "Gd", "Gd", "Gd", "Gd", "Gd", "Gd", "Gd", "Gd", "Si", "Si", "Si", "Si"], "cartesian_positions_angstrom": [[-4.762, 6.195, -17.446], [-8.603, 5.248, -17.423], [-0.979, 7.095, -17.439], [-12.314, 4.223, -17.36], [-6.982, -0.639, -17.011], [-3.167, 0.328, -17.006], [-14.552, -2.594, -16.961], [-10.81, -1.495, -16.9], [-7.535, 1.544, -16.198], [0.029, 3.358, -16.227], [-3.783, 2.522, -16.238], [-11.402, 0.751, -15.642], [-6.229, 4.209, -15.87], [-2.453, 5.104, -15.807], [-9.953, 3.24, -15.767], [-13.943, 2.224, -15.754], [-5.195, 0.348, -14.904], [-12.82, -1.611, -14.702], [-8.951, -0.657, -14.751], [-1.455, 1.245, -14.793], [-8.112, 4.283, -13.659], [-0.869, 6.144, -13.639], [-4.472, 5.194, -13.529], [-11.922, 2.39, -13.441], [-3.586, 1.666, -12.782], [-7.111, 0.566, -12.686], [-14.876, -1.587, -12.642], [-10.915, -1.19, -12.558], [-6.016, 3.132, -12.214], [-1.843, 3.88, -12.308], [-14.111, 3.345, -11.905], [-10.328, 3.875, -11.729], [-13.195, 0.456, -11.845], [-9.718, 1.118, -11.731], [-4.757, -0.464, -11.619], [-6.485, 3.758, -9.467], [-2.17, 3.757, -9.556], [-15.188, 3.735, -9.395], [-8.753, 0.069, -9.337], [-13.108, 0.052, -9.205], [-10.811, 3.868, -9.099], [-4.35, -0.098, -9.103], [-15.268, -1.297, -8.459], [-10.895, -1.118, -8.39], [-13.037, 2.572, -8.389], [-6.644, -1.262, -8.408], [-8.653, 2.513, -8.378], [-2.05, 6.159, -8.426], [-4.296, 2.535, -8.444], [-15.211, -1.255, -5.757], [-10.865, -1.255, -5.757], [-13.038, 2.509, -5.757], [-6.519, -1.255, -5.757], [-8.692, 2.509, -5.757], [-2.173, 6.273, -5.757], [-4.346, 2.509, -5.757], [-13.038, 0.0, -4.877], [-8.692, 0.0, -4.877], [-10.865, 3.764, -4.877], [-4.346, 0.0, -4.877], [-6.519, 3.764, -4.877], [0.0, 0.0, -4.877], [-2.173, 3.764, -4.877], [-13.038, 0.0, -2.212], [-8.692, 0.0, -2.212], [-10.865, 3.764, -2.212], [-4.346, 0.0, -2.212], [-6.519, 3.764, -2.212], [0.0, 0.0, -2.212], [-2.173, 3.764, -2.212], [-15.211, -1.255, -1.332], [-10.865, -1.255, -1.332], [-13.038, 2.509, -1.332], [-6.519, -1.255, -1.332], [-8.692, 2.509, -1.332], [-2.173, 6.273, -1.332], [-4.346, 2.509, -1.332], [-15.211, -1.255, 1.332], [-10.865, -1.255, 1.332], [-13.038, 2.509, 1.332], [-6.519, -1.255, 1.332], [-8.692, 2.509, 1.332], [-2.173, 6.273, 1.332], [-4.346, 2.509, 1.332], [-13.038, 0.0, 2.212], [-8.692, 0.0, 2.212], [-10.865, 3.764, 2.212], [-4.346, 0.0, 2.212], [-6.519, 3.764, 2.212], [0.0, 0.0, 2.212], [-2.173, 3.764, 2.212], [-13.038, 0.0, 4.877], [-8.692, 0.0, 4.877], [-10.865, 3.764, 4.877], [-4.346, 0.0, 4.877], [-6.519, 3.764, 4.877], [0.0, 0.0, 4.877], [-2.173, 3.764, 4.877], [-15.211, -1.255, 5.757], [-10.865, -1.255, 5.757], [-13.038, 2.509, 5.757], [-6.519, -1.255, 5.757], [-8.692, 2.509, 5.757], [-2.173, 6.273, 5.757], [-4.346, 2.509, 5.757], [-15.313, -1.201, 8.395], [-10.936, -1.445, 8.533], [-13.103, 2.66, 8.35], [-6.462, -1.244, 8.403], [-8.506, 2.376, 8.409], [-2.217, 6.418, 8.4], [-4.298, 2.521, 8.432], [-13.161, 0.129, 8.953], [-10.757, 3.299, 9.298], [-6.41, 3.824, 9.341], [-2.227, 3.926, 9.306], [-8.651, -0.134, 9.331], [-0.164, 0.118, 9.57], [-4.342, 0.076, 9.569], [-11.385, -1.685, 11.41], [-1.859, 1.066, 11.647], [-12.94, 0.661, 11.575], [-13.673, -3.219, 11.654], [-8.877, -0.376, 11.965], [-1.89, 4.713, 11.851], [-5.927, 4.0, 11.96], [-9.846, 3.384, 11.961], [-5.125, 0.17, 12.138], [-15.067, -0.854, 12.737], [-3.615, 2.719, 13.064], [-7.274, 1.876, 13.294], [-10.872, 1.152, 13.518], [-2.456, 6.701, 13.852], [-6.192, 5.796, 14.208], [-13.706, 3.73, 14.417], [-9.882, 4.798, 14.511], [-12.388, -1.206, 14.567], [-1.001, 1.452, 14.929], [-4.762, 0.696, 14.978], [-8.584, -0.133, 15.058], [-13.002, 0.93, 15.534], [-1.6, 3.644, 15.418], [-5.365, 2.859, 15.594], [-3.75, 4.545, 15.665], [-9.161, 2.054, 15.709], [-15.281, 1.605, 15.602], [-7.517, 3.676, 15.875], [-11.411, 2.68, 15.992], [-8.148, -1.717, 16.712], [-12.01, -2.604, 16.535], [-0.591, -0.08, 16.61], [-4.341, -0.9, 16.62], [-10.689, 0.013, 17.301], [-14.492, -1.054, 17.257], [-3.03, 1.738, 17.293], [-6.816, 0.901, 17.324], [-5.811, 4.577, 18.225], [-9.646, 3.71, 18.235], [-13.425, 2.688, 18.224], [-2.024, 5.409, 18.162], [-8.294, -1.206, 18.972], [-12.129, -2.191, 18.852], [-0.689, 0.511, 18.866], [-4.446, -0.38, 18.908], [-8.917, 0.945, 19.588], [-12.705, -0.056, 19.58], [-1.232, 2.697, 19.568], [-5.044, 1.788, 19.587], [-7.239, 2.512, 19.889], [-11.123, 1.602, 19.929], [-14.906, 0.639, 19.896], [-3.426, 3.406, 19.886], [-7.845, 4.661, 20.562], [-11.673, 3.776, 20.588], [-0.274, 6.553, 20.682], [-4.021, 5.564, 20.59], [-10.341, -1.16, 21.24], [-14.141, -2.163, 21.267], [-2.704, 0.667, 21.271], [-6.507, -0.239, 21.237], [-5.489, 3.473, 22.195], [-9.311, 2.558, 22.202], [-13.109, 1.594, 22.207], [-1.685, 4.36, 22.23], [-7.969, 5.164, 22.844], [-11.778, 4.208, 22.905], [-0.338, 6.881, 23.11], [-4.16, 6.058, 22.897]]}}], "notes_on_the_results": {"notes": ["in cell 1 the two interfaces together are rich in the semiconductor's anions, as the search could choose among a face's endings and add atoms; a real contact with fewer to draw on could have another barrier", "at electron barriers under 0.16 eV the Fermi level is inside r²SCAN's own conduction band, whose electrons may hold the barrier up", "a negative interface energy may mean that the two crystals gain by reacting, or may come from where a free chemical potential was put in its range. The barrier is that of the arrangements found, and another search could give a different one", "the search could add or remove atoms at the chemical potentials given, as if from a reservoir, and the interface energy includes what that gained; had the two crystals been their only source, with pure elements left over, the same cells would give −0.03 J/m², or less if those elements reacted in turn", "the calculated gap is 0.2 to 0.4 eV narrower than the measured one"]}, "run_times": ["structure search with the learned potential PET-MAD (188 atoms): 971 s on 16 vCPUs (AMD EPYC).", "r²SCAN relaxation in our DFT code (188 atoms): 1,437 s on 60 vCPUs (AMD EPYC).", "r²SCAN single point in our DFT code (188 atoms): 626 s on 60 vCPUs (AMD EPYC)."]}